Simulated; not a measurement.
{"formula": "Ti12Nb6Ir", "space_group": "R-3", "property": "magnetic ground state among collinear orders", "method": {"name": "r²SCAN", "program": "dft", "known_error": "On metals with no moment on V to Ni or in an f shell in our tests, it told rightly whether a magnet has a net moment or is an antiferromagnet in 4 of 7, gave moments to 7 of 18 that have no magnetic order, and made weak magnets' moments several times too large. Its competing phases and elements may have used any of our builds. Put on one zero, their energies agreed within 0.13 meV per atom in nine of ten, but about one magnetic run in fifty ended in another state."}, "notes": ["The values leave out spin–orbit coupling."], "values": {"magnetic_order": "none", "kind_of_order_is_decided_in_this_method": true, "net_moment_μB_per_formula_unit": 0.0}, "structure": {"cell": {"a": 9.754, "c": 12.163}, "sites": [["Ti", "18f", 0.0317, 0.1816, 0.8042], ["Ti", "18f", 0.0591, 0.8505, 0.4159], ["Nb", "18f", 0.0277, 0.4289, 0.702], ["Ir", "3a", 0, 0, 0]], "relaxed_in": "r²SCAN", "starting_structure": "a calculated one from the Alexandria database"}, "ground_state": {"method": "r²SCAN", "program": "dft", "energy_above_hull_meV_per_atom": 107}, "notes_on_the_results": {"notes": ["No lower state came from starting with parallel or opposed spins."]}}